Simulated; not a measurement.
{"formula": "Ti5RhPt4", "space_group": "P4/mmm", "property": "altermagnetism and spin splitting", "method": {"name": "r²SCAN", "program": "dft", "known_error": "Its classing of a given order agreed with a second analysis for all 137 antiferromagnets in our tests, so it is as sure as the calculated order and structure."}, "notes": ["In the calculated order, spins are parallel out to 2.83 Å, and opposed in all of the Ti3–Ti3 pairs at 3.56 Å and in all of the Ti1–Ti2 pairs at 3.85 Å. An element's sites are numbered as they come in the structure. The real crystal's pattern can be another.", "The values leave out spin–orbit coupling.", "The remaining notes are on the crystal's structure and ground state.", "r²SCAN can give a metal moments that are too large, or that the real one lacks, and can choose the wrong order."], "caution": "The crystal's structure or ground state is in some doubt; see the notes after the results.", "values": {"is_altermagnet": false, "largest_spin_moment_within_a_sphere_μB": 0.62}, "structure": {"cell": {"a": 2.834, "c": 18.989}, "sites": [["Ti", "1a", 0, 0, 0], ["Ti", "2g", 0, 0, 0.2029], ["Ti", "2g", 0, 0, 0.4062], ["Rh", "1d", 0.5, 0.5, 0.5], ["Pt", "2h", 0.5, 0.5, 0.1017], ["Pt", "2h", 0.5, 0.5, 0.3046]], "relaxed_in": "r²SCAN", "starting_structure": "a calculated one from the Alexandria database"}, "ground_state": {"method": "r²SCAN", "program": "dft", "energy_above_hull_meV_per_atom": 28, "magnetic_order": "antiferromagnetic", "kind_of_order_is_decided_in_this_method": false}, "notes_on_the_results": {"notes": ["It isn't an altermagnet, since a translation takes one spin's atoms to the other's, which makes the two spins' bands the same at every k-point. None of the orders that were searched is one.", "The remaining notes are on the crystal's structure and ground state.", "The magnetic order is undecided, since the lowest states are too close to rank with confidence."]}}